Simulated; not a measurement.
{"formula": "BaCO3", "space_group": "R3m", "property": "orbital make-up of the electronic states", "method": {"name": "r²SCAN, with Löwdin's projections of the states", "program": "our DFT code", "known_error": "In our tests on 61 crystals, our DFT code and VASP agreed within 0.05 eV on a centre and 1 point on a share nine times in ten, but another choice of orbitals often changes a share by 10 to 60% of itself, and typically moves a centre by 0.1 eV, or by 0.3 for an early metal's d and 0.7 for a metal's p."}, "notes": ["Our DFT code projects the states on free atoms' orbitals, made orthogonal by Löwdin's method, and our own script averages over energy, so counts and shares are approximate.", "A shell's centre is the mean energy of the middle 80% of its filled states, over all its element's atoms, and its marks are the means around their 10% and 90% points. Its count includes its share of the bonds, so a formally empty shell has one too.", "What a shell has below the lowest energy that is counted, as in the 2s bands of N, O and F, is left out, so its count can be short.", "Energies are from the valence-band top, and states are counted down to −12 eV, or −17 for Ba 5p. A shell may have gaps between its marks, so its centre is a mean and needn't be a level. Weight in a distant band can pull a mark far out, and the centre too.", "The shares of the highest filled and the lowest empty state are means over any states that are degenerate with them. Those within 0.3 eV can differ, since a flatter band nearby can outweigh that state.", "The rest of the states lies in shells that aren't named, such as most elements' outer s, or in no orbital, as between the atoms. At the lowest empty state it is so large that the named shells are a poor description. Most metals' empty p shells aren't projected on, so their neighbours' counts and shares take in part of that weight.", "The empty d shell of Ba is projected on for the shares, and not for the counts.", "The d shell of Ba is wide enough to take in part of the neighbours' states, so its weight in the filled states can be too high.", "These states are calculated without spin–orbit coupling, which would split Ba 5p.", "The remaining notes are on the crystal's structure and ground state.", "A real form can lie above another if it is made at high pressure or temperature. DFT can also misrank two forms, as r²SCAN puts rutile above anatase, and hcp Co above bcc.", "The gap in r²SCAN is typically 20 to 30% too narrow, by our tests."], "structure": {"cell": {"a": 5.359, "c": 9.034}, "sites": [["Ba", "3a", 0, 0, 0], ["C", "3a", 0, 0, 0.4413], ["O", "9b", 0.1388, 0.8612, 0.4384]], "relaxed_in": "r²SCAN", "starting_structure": "a calculated one from the Materials Project"}, "values": {"filled_shells": {"Ba 5p": {"electrons_per_atom": 6.0, "centre_eV": -10.69, "lower_mark_eV": -11.0, "upper_mark_eV": -9.3}, "C 2p": {"electrons_per_atom": 1.4, "centre_eV": -5.71, "lower_mark_eV": -6.1, "upper_mark_eV": -5.5}, "O 2p": {"electrons_per_atom": 4.9, "centre_eV": -2.93, "lower_mark_eV": -6.7, "upper_mark_eV": -0.7}}, "shares_within_0.3_eV_of_the_valence_band_top_percent": {"O 2p": 97, "Ba 5d": 1, "the rest": 1}, "shares_within_0.3_eV_of_the_conduction_band_bottom_percent": {"Ba 5d": 33, "C 2p": 23, "O 2p": 12, "the rest": 32}, "shares_of_the_highest_filled_state_percent": {"O 2p": 99, "the rest": 1}, "shares_of_the_lowest_empty_state_percent": {"C 2p": 23, "Ba 5d": 22, "O 2p": 9, "the rest": 45}}, "ground_state": {"method": "r²SCAN", "program": "our DFT code", "energy_above_hull_meV_per_atom": 21, "magnetic_order": "none"}, "notes_on_the_results": {"notes": ["The highest energy at which Ba 5p holds most of the states is −10.47 eV, and the next band begins 2.60 eV above that.", "The remaining notes are on the crystal's structure and ground state.", "The crystal lies 21 meV per atom above another structure of this formula, a measured one (COD 9013804) in space group Pnma."]}, "run_times": {"this_property": ["Our DFT code, r²SCAN single point with density of states, 2 runs (5 atoms, 6×6×6 k-mesh, 14×14×14 k-mesh for the density of states): 15 to 16 s each on 4 vCPUs (AMD EPYC).", "Of these, the runs added for the analysis of the shells (methods run: r²SCAN) used 64 vCPU-seconds.", "Of these, the runs added for the analysis of the band edges (methods run: r²SCAN) used 60 vCPU-seconds.", "A calculation may also rest on runs that weren't added for it."]}}